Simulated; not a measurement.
{"formula": "BaMg2Ga2N4", "space_group": "Cm", "property": "dielectric response", "method": {"name": "r²SCAN perturbation theory, at 0 K", "program": "dft", "known_error": "In our tests against measurements, in r²SCAN, electronic permittivities of main-group and closed-shell compounds were typically 4% too high (65 crystals), and static ones under 20 were 4% off (85, mostly measured at room temperature)."}, "notes": ["The indices and the reflectance, at normal incidence, hold well below the gap and above the vibrations, and the polarisability is by Clausius and Mossotti's relation. A single permittivity is a mean over directions, and the single index and the reflectance follow from the mean electronic permittivity. The principal indices are listed lowest first, and the birefringence is their spread.", "Tensors have x along a and y in the plane of a and b, and a Born tensor is that of the atom at its site's listed position, with a row for each direction of the field. An element's sites are numbered in the structure's order.", "The listed frequencies are harmonic, at Γ and transverse, with each degenerate set given once. Stability away from Γ wasn't calculated.", "The static permittivity is for a cell that keeps its shape, so it leaves out any part from a piezoelectric strain.", "The remaining notes are on the crystal's structure and ground state.", "The gap in r²SCAN is typically 20 to 30% too narrow, by our tests."], "caution": "Some of these results are doubtful; see the notes after them.", "values": {"static_permittivity": 16.2, "electronic_permittivity": 5.79, "ionic_permittivity": 10.4, "refractive_index": 2.41, "principal_refractive_indices": [2.382, 2.406, 2.432], "birefringence": 0.049, "reflectance_below_the_gap": 0.17, "electronic_polarisability_Å3_per_formula_unit": 17.7, "static_permittivity_tensor": [[16.7, 0, 0.2], [0, 15.6, 0], [0.2, 0, 16.3]], "electronic_permittivity_tensor": [[5.91, 0, 0], [0, 5.79, 0], [0, 0, 5.68]], "born_charges_e": [{"site": "Ba", "mean": 2.92, "tensor": [[2.94, 0, 0.04], [0, 2.9, 0], [-0.08, 0, 2.93]]}, {"site": "Mg1", "mean": 1.76, "tensor": [[1.7, 0, -0.04], [0, 1.6, 0], [-0.27, 0, 1.98]]}, {"site": "Mg2", "mean": 1.79, "tensor": [[1.73, 0, 0.02], [0, 1.63, 0], [0.24, 0, 2.01]]}, {"site": "Ga1", "mean": 2.57, "tensor": [[2.59, 0, 0.26], [0, 2.72, 0], [-0.01, 0, 2.39]]}, {"site": "Ga2", "mean": 2.65, "tensor": [[2.95, 0, -0.24], [0, 2.83, 0], [0.11, 0, 2.18]]}, {"site": "N1", "mean": -2.86, "tensor": [[-2.78, 0, 0.12], [0, -2.6, 0], [0.23, 0, -3.19]]}, {"site": "N2", "mean": -2.92, "tensor": [[-2.49, 0, -0.03], [0, -3.44, 0], [-0.09, 0, -2.84]]}, {"site": "N3", "mean": -2.92, "tensor": [[-3.51, 0, -0.53], [0, -2.38, 0], [-0.44, 0, -2.88]]}, {"site": "N4", "mean": -2.99, "tensor": [[-3.15, 0, 0.41], [0, -3.25, 0], [0.32, 0, -2.57]]}], "infrared_active_frequencies_cm-1": [89, 116, 120, 169, 178, 210, 235, 237, 257, 281, 292, 311, 380, 434, 459, 460, 490, 501, 540, 555, 568, 576, 622, 686], "permittivity_that_each_adds": [1.49, 1.18, 0.91, 0.0, 0.02, 0.24, 0.86, 0.17, 0.0, 0.05, 1.1, 0.07, 0.61, 0.62, 0.95, 0.22, 0.34, 0.3, 0.11, 0.54, 0.25, 0.36, 0.05, 0.01], "other_optical_frequencies_cm-1": [], "highest_polar_longitudinal_frequency_cm-1": 696}, "structure": {"cell": {"a": 11.835, "b": 3.412, "c": 8.397, "beta": 134.81}, "sites": [["Ba", "2a", 0, 0, 0], ["Mg", "2a", 0.1766, 0, 0.5504], ["Mg", "2a", 0.636, 0, 0.8142], ["Ga", "2a", 0.3692, 0, 0.1799], ["Ga", "2a", 0.813, 0, 0.4547], ["N", "2a", 0.2498, 0, 0.8574], ["N", "2a", 0.3962, 0, 0.6272], ["N", "2a", 0.5958, 0, 0.3595], ["N", "2a", 0.7859, 0, 0.1969]], "relaxed_in": "r²SCAN", "starting_structure": "a calculated one, made by putting other elements into a structure from the Materials Project or the Crystallography Open Database and relaxing it with the learned potential PET-OMat"}, "ground_state": {"method": "r²SCAN", "program": "dft", "energy_above_hull_meV_per_atom": 0, "magnetic_order": "none"}, "notes_on_the_results": {"notes": ["The k-mesh may be coarse for the vibrations. It wasn't refined further, since a small error in their forces would change the static permittivity by under 4%.", "Of the 10.4 that the ions add to the mean permittivity, 1.49 comes from the vibration at 89 cm⁻¹ (kinetic energy 64% Ba and 23% Ga), 1.18 from that at 116 cm⁻¹ (57% Ba and 24% Ga) and 1.10 from that at 292 cm⁻¹ (52% Mg, 35% N and 12% Ga). The polar vibrations' mean frequency, weighted by what each adds and taken over inverse squares, is 162 cm⁻¹.", "The lowest optical vibration's kinetic energy is 64% Ba and 23% Ga, and the highest one's 95% N."]}, "run_times": {"this_property": ["r²SCAN DFPT Γ-point phonons, permittivity and Born charges with their ground state (9 atoms, 144 k-points, further k-points of its own for the field's response): 33 s on 16 vCPUs (AMD EPYC)."]}}